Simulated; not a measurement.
{"formula": "TlVW2O8", "space_group": "P-3m1", "property": "band gap", "method": {"name": "HSE06, without phonons or spin–orbit coupling, but for the values that name the coupling", "program": "dft", "known_error": "In our tests on seven magnetic oxides of Ti or V, HSE06's gap was 0.9 to 2.2 eV wider than the measured one."}, "notes": ["Whether the gap is direct is judged in the zone of the magnetic cell, which is twice as large as the crystal's primitive cell and folds its bands.", "Excitations within a partly filled d shell can absorb light far below this gap.", "That is with the moments along c, and is only an estimate, since a magnet's band edges may be other states in the two methods.", "The remaining notes are on the crystal's structure and ground state.", "r²SCAN+U can choose the wrong magnetic order, or give one to a crystal that really has none."], "structure": {"cell": {"a": 5.724, "c": 7.368}, "sites": [["Tl", "1a", 0, 0, 0], ["V", "1b", 0, 0, 0.5], ["W", "2d", "1/3", "2/3", 0.2636], ["O", "2d", "1/3", "2/3", 0.0272], ["O", "6i", 0.1622, 0.8378, 0.3408]], "relaxed_in": "r²SCAN+U (U = 1 eV on V and 3 eV on W)", "starting_structure": "a calculated one from the Open Quantum Materials Database"}, "values": {"band_gap_eV": 2.97, "gap_type": "direct", "least_direct_gap_eV": 2.97, "band_gap_with_spin_orbit_eV": 2.97, "sizes_of_the_largest_moments_within_atomic_spheres_μB": {"V": 1.52}}, "ground_state": {"method": "r²SCAN+U", "program": "dft", "energy_above_hull_meV_per_atom": 42, "band_gap_eV": 1.48, "band_gap_with_spin_orbit_eV": 1.48, "magnetic_order": "antiferromagnetic"}, "notes_on_the_results": {"notes": ["Spin–orbit coupling doesn't change the gap in r²SCAN+U on this structure, and so is taken not to change HSE06's."]}, "run_times": {"this_property": ["HSE06 single point with band energies (24 atoms, 30 k-points, bands at 6 k-points, spin-polarised): 2.7 min on 16 vCPUs (Intel Xeon)."]}}